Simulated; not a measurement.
{"formula": "K3In4Br8", "space_group": "C2/m", "property": "effective masses", "method": {"name": "r²SCAN+rVV10 without spin–orbit coupling or phonons, as the bare bands' conductivity masses, averaged over each edge's carriers at 300 K", "program": "The DFT code and BoltzTraP2 26.3.1"}, "notes": ["A carrier's mass is the harmonic mean over directions.", "The distance to the next band is the least at one k-point, among the states within 0.1 eV of the edge.", "Spin–orbit coupling on its heavy atoms can change the masses markedly.", "The moments are held in their order, which a real crystal may have lost at 300 K. Another order, even of nearly the same energy, can halve or double a heavy mass.", "Values are capped at 50 mₑ. A heavier mass is only rough, and the interpolation's noise can make it far too light.", "The remaining notes are on the crystal's structure and ground state.", "r²SCAN+rVV10 can choose the wrong magnetic order, or give one to a crystal that really has none."], "caution": "Some of these results are doubtful; see the notes after them.", "structure": {"cell": {"a": 13.023, "b": 13.034, "c": 9.199, "beta": 134.88}, "sites": [["K", "2a", 0, 0, 0], ["K", "4f", 0.25, 0.25, 0.5], ["In", "2b", 0, 0.5, 0], ["In", "2c", 0, 0, 0.5], ["In", "4e", 0.25, 0.25, 0], ["Br", "4g", 0, 0.2479, 0], ["Br", "4h", 0, 0.2257, 0.5], ["Br", "4i", 0.2238, 0, 0.4978], ["Br", "4i", 0.2239, 0, 0.9514]], "relaxed_in": "r²SCAN+rVV10", "starting_structure": "a calculated one from the Alexandria database"}, "values": {"electron_mass_mₑ": 4.7, "electron_masses_by_direction_mₑ": {"at 10° from the normal to the ab plane": 4.2, "along b": 4.2, "at 10° from a": 6.3}, "electron_density_of_states_mass_mₑ": 2.7, "effective_density_of_conduction_states_at_300_K_per_cm3": 1.1e+20, "distance_to_the_next_conduction_band_of_its_spin_eV": 1.45, "hole_mass_mₑ": 5.5, "hole_masses_by_direction_mₑ": {"normal to the ab plane": 3.7, "along b": 3.8, "along a": "over 50"}, "hole_density_of_states_mass_mₑ": 4.5, "effective_density_of_valence_states_at_300_K_per_cm3": 2.4e+20, "distance_to_the_next_valence_band_of_its_spin_eV": 0.32}, "ground_state": {"method": "r²SCAN+rVV10", "program": "dft", "energy_above_hull_meV_per_atom": 91, "magnetic_order": "antiferromagnetic"}, "notes_on_the_results": {"notes": ["Holes: 3.66 mₑ normal to the ab plane, 3.81 along b and 130 along a, with a harmonic mean of 5.52. Their density-of-states mass, with all bands and valleys, is 4.49 mₑ. At the edge's own wavevector, the next band of its spin lies 1.14 eV lower. Among the states within 0.1 eV of the edge, that vertical distance falls to about 0.32 eV.", "The gap of these bands, 0.39 eV, is well under HSE06's, 0.86, so their edges may be other states than the real ones, or have other shapes.", "The magnetic cell is twice as large as the crystal's primitive cell. That folds the bands, so the next band can be the same one, brought from another wavevector.", "The remaining notes are on the crystal's structure and ground state.", "In r²SCAN+rVV10, a gap as narrow as this crystal's is often half the real one, or less."], "on_the_method": {"known_error": "We have no test on magnets or on bands as narrow as its electrons' and holes', whose masses depend strongly on the functional, and whose real carriers often hop as small polarons."}}, "run_times": {"this_property": ["r²SCAN+rVV10 single point with band energies, 6 runs (30 atoms, 32 k-points, spin-polarised): from 68 s (bands at 23 k-points) to 7.9 min (bands at 320 k-points) on 16 vCPUs (Intel Xeon), summing to 24 min.", "BoltzTraP2, band interpolation and Boltzmann transport (30 atoms, 6 bands, 364 irreducible k-points): 10 s on 4 vCPUs (AMD EPYC).", "Together these used 6.4 vCPU-hours."]}}